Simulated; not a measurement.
{"formula": "Hf3Cu2Zn4", "space_group": "C2/m", "property": "relaxed structure and formation energy", "method": {"name": "r²SCAN", "program": "dft", "known_error": "On alloys and other crystals with few anions or none in our tests, it missed measured formation enthalpies by 0.05 eV per atom and volumes by 1.5% on average. Its competing phases and elements may have used any of our builds. Put on one zero, their energies agreed within 0.13 meV per atom in nine of ten, but about one magnetic run in fifty ended in another state."}, "notes": ["A learned potential took the relaxation's first steps, and DFT finished it. No distortion of lower symmetry was looked for, except any that an order of spins or orbitals brings, so the crystal may be unstable against one.", "The values with spin–orbit coupling rest on a further run, with no atom moved. All the others leave it out.", "The hull is built from a list of measured and predicted phases of these elements, in the same method. Most of those were relaxed by a learned potential and then loosely by DFT, which in a few left the potential's cell as it was.", "In our tests the cohesive energies of 22 transition metals missed by 0.4 eV per atom on average, and a compound carries its elements' errors in proportion.", "The states at the Fermi level are averaged over about 0.1 eV.", "A label such as Hf1 counts that element's sites, in the structure's order.", "The formation energy is relative to hcp Hf, fcc Cu and hcp Zn.", "Our list of phases has no other structure of this formula, so none was compared."], "values": {"formation_energy_eV_per_atom": -0.216, "energy_above_hull_meV_per_atom": 51, "cohesive_energy_eV_per_atom": 3.86, "band_gap_eV": 0.0, "states_at_fermi_level_per_eV_per_atom": 0.75, "unenhanced_sommerfeld_coefficient_mJ_per_K2_per_mol_of_atoms": 1.76, "density_g_per_cm3": 10.66, "volume_Å3_per_atom": 15.99, "magnetic_order": "none", "formation_energy_with_spin_orbit_eV_per_atom": -0.215, "band_gap_with_spin_orbit_eV": 0.0, "states_at_fermi_level_with_spin_orbit_per_eV_per_atom": 0.75, "dimensions_of_bonding": 3, "is_polar": false, "nearest_neighbours_Å": {"Cu–Zn": 2.45, "Hf–Cu": 2.83, "Hf–Zn": 2.83}, "neighbours": {"Hf1": "8 Zn (2 at 2.83, 4 at 2.89 and 2 at 2.92 Å), 4 Cu at 2.83 Å and 2 Hf at 3.06 Å", "Hf2": "4 Cu (1 at 2.84, 2 at 2.92 and 1 at 2.94 Å), 8 Zn at 2.87 to 2.98 Å and 2 Hf at 3.06 and 3.09 Å", "Cu": "4 Zn (2 at 2.45, 1 at 2.46 and 1 at 2.93 Å) and 6 Hf at 2.83 to 2.94 Å", "Zn1": "2 Cu at 2.45 Å, 2 Zn at 2.45 and 2.97 Å and 6 Hf (1 at 2.83, 1 at 2.87 and 4 at 2.90 Å)", "Zn2": "2 Cu at 2.46 and 2.93 Å, 3 Zn (2 at 2.47 and 1 at 2.97 Å) and 6 Hf at 2.89 to 2.98 Å"}, "shortest_distances_of_other_pairs_Å": {"Cu–Cu": 3.74}, "lowest_mixture_of_other_formulas": [{"formula": "HfCuZn", "space_group": "P-62m", "share_of_atoms": 0.667, "formation_energy_eV_per_atom": -0.256, "structure_is_from": "Alexandria"}, {"formula": "HfZn2", "space_group": "Fd-3m", "share_of_atoms": 0.333, "formation_energy_eV_per_atom": -0.288, "structure_is_from": "the Materials Project"}], "energy_above_that_mixture_meV_per_atom": 51}, "structure": {"cell": {"a": 9.626, "b": 4.253, "c": 7.951, "beta": 117.82}, "sites": [["Hf", "2a", 0, 0, 0], ["Hf", "4i", 0.3273, 0, 0.343], ["Cu", "4i", 0.4022, 0, 0.7339], ["Zn", "4i", 0.0439, 0, 0.3778], ["Zn", "4i", 0.2798, 0, 0.9448]], "relaxed_in": "r²SCAN", "before_relaxation": {"source": "a calculated one from the Alexandria database", "space_group": "C2/m", "cell": {"a": 9.655, "b": 4.341, "c": 8.071, "beta": 119.37}, "sites": [["Hf", "2a", 0, 0, 0], ["Hf", "4i", 0.3311, 0, 0.3381], ["Cu", "4i", 0.3946, 0, 0.7271], ["Zn", "4i", 0.055, 0, 0.3868], ["Zn", "4i", 0.283, 0, 0.9476]]}}, "notes_on_the_results": {"notes": ["Weak moments appear on a coarse mesh of k-points, but not on the finest."]}, "run_times": {"relaxation_and_ground_state": ["The learned potential PET-MAD, first guess at the structure, which DFT may not use (9 atoms): 12 s on 4 vCPUs (AMD EPYC).", "r²SCAN single point, 2 runs (9 atoms): 16 s (240 k-points, light settings) and 18 s (72 k-points, spin-polarised) on 4 vCPUs (AMD EPYC).", "r²SCAN single point, 12 runs (spin-polarised): from 9 s (9 atoms, 240 k-points, light settings) to 52 s (9 atoms, 720 k-points) on 16 vCPUs (AMD EPYC), summing to 4.3 min.", "r²SCAN relaxation, 2 runs (9 atoms): 27 s (720 k-points, 4 steps) and 78 s (288 k-points, spin-polarised, 9 steps) on 16 vCPUs (AMD EPYC).", "r²SCAN single point with band energies (9 atoms, 324 k-points, bands at 432 k-points): 24 s on 16 vCPUs (AMD EPYC).", "r²SCAN single point with density of states (9 atoms, 162 k-points, 1,296-point k-mesh for the density of states): 13 s on 16 vCPUs (AMD EPYC).", "r²SCAN+SOC single point with density of states (9 atoms, 162 k-points, 1,296-point k-mesh for the density of states): 49 s on 16 vCPUs (AMD EPYC).", "Together these used 2.1 vCPU-hours."]}}